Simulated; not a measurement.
{"formula": "PbZrO3", "space_group": "R-3", "property": "Seebeck coefficient against doping and temperature", "of": {"carriers": "holes"}, "method": {"name": "Boltzmann equation at a constant relaxation time, on HSE06's bands with spin–orbit coupling, as our own script fitted them to its levels and r²SCAN's", "program": "The DFT code and BoltzTraP2 26.3.1", "known_error": "In our only tests with gaps over 1 eV in r²SCAN, on three oxides and TiCoSb, whose gaps reach 2.2 eV, it fell short of all 14 measured coefficients, typically by a third."}, "notes": ["BoltzTraP2 interpolated the bands from 417 k-points that symmetry leaves distinct, and misses further points near the edges by about 1 meV.", "Each mass is that of one parabolic band with as many holes and the same conductivity or Seebeck coefficient.", "The values without an axis are for grains of all orientations side by side.", "While one sign of carrier conducts, the coefficient depends on how the relaxation time changes with energy, and not on its length. The second set of values has scattering in proportion to the density of states, which in doped crystals missed measurements by more, nearly always falling short, and sometimes had the wrong sign.", "The highest power factor is sought among the dopings of 10¹⁷ to 10²¹ per cm³ that give the coefficient the carriers' own sign, and leave the Fermi level within 0.5 eV of the gap.", "Doping only moves the Fermi level in the static crystal's bands, which is crude at 10²¹ per cm³. Phonon drag and polarons are left out, and whether the crystal can be so doped or so heated isn't calculated.", "The remaining notes are on the crystal's structure and ground state.", "The gap in r²SCAN+rVV10 is typically 20 to 30% too narrow, by our tests.", "With spin–orbit coupling a gap in r²SCAN+rVV10 is usually too narrow, so it needn't be nearer the real one than the gap without."], "caution": "The crystal's structure or ground state is in some doubt; see the notes after the results.", "structure": {"cell": {"a": 5.561, "c": 18.403}, "sites": [["Pb", "6c", 0, 0, 0.1203], ["Zr", "6c", 0, 0, 0.3367], ["O", "18f", 0.0042, 0.3652, 0.939]], "relaxed_in": "r²SCAN+rVV10", "starting_structure": "a calculated one from the Alexandria database"}, "values": {"net_doping_per_cm3": [1e+18, 1e+19, 1e+20, 1e+21], "seebeck_coefficient_microvolt_per_K": {"300 K": [478, 284, 116, 36], "600 K": [578, 381, 196, 67], "900 K": [639, 441, 250, 95]}, "seebeck_coefficient_with_scattering_by_density_of_states_microvolt_per_K": {"300 K": [424, 232, 72, 27], "600 K": [513, 316, 132, 37], "900 K": [568, 371, 181, 47]}, "seebeck_coefficient_by_axis_microvolt_per_K": {"a": {"300 K": [481, 286, 118, 39], "600 K": [583, 386, 202, 70], "900 K": [645, 447, 256, 96]}, "c": {"300 K": [468, 273, 100, -8], "600 K": [544, 346, 154, 13], "900 K": [592, 394, 201, 91]}}, "conductivity_over_relaxation_time_1e18_per_ohm_m_s": {"300 K": [0.033, 0.33, 3.1, 22], "600 K": [0.03, 0.3, 2.9, 22], "900 K": [0.027, 0.27, 2.6, 20]}, "conductivity_over_relaxation_time_by_axis_1e18_per_ohm_m_s": {"a": {"300 K": [0.041, 0.41, 4.0, 32], "600 K": [0.039, 0.39, 3.7, 31], "900 K": [0.036, 0.36, 3.5, 29]}, "c": {"300 K": [0.017, 0.16, 1.4, 3.3], "600 K": [0.013, 0.13, 1.1, 3.4], "900 K": [0.0094, 0.093, 0.83, 3.6]}}, "fermi_level_below_the_valence_band_top_eV": {"300 K": [-0.08, -0.02, 0.08, 0.3], "600 K": [-0.22, -0.1, 0.04, 0.29], "900 K": [-0.38, -0.2, -0.01, 0.28]}, "conductivity_mass_in_electron_masses": {"300 K": [0.86, 0.86, 0.9, 1.3], "600 K": [0.94, 0.94, 0.98, 1.3], "900 K": [1.0, 1.1, 1.1, 1.4]}, "seebeck_mass_in_electron_masses": {"300 K": [0.89, 0.89, 0.93, 1.2], "600 K": [0.96, 0.96, 1.0, 1.1], "900 K": [1.0, 1.0, 1.1, 1.1]}, "highest_power_factor_over_relaxation_time_1e10_W_per_m_K2_s": {"300 K": 4.2, "600 K": 12, "900 K": 21}, "doping_at_that_power_factor_per_cm3": {"300 K": 8e+19, "600 K": 3e+20, "900 K": 4e+20}, "seebeck_coefficient_at_that_power_factor_microvolt_per_K": {"300 K": 127, "600 K": 122, "900 K": 146}, "gap_of_these_bands_eV": 3.63}, "ground_state": {"method": "r²SCAN+rVV10", "program": "dft", "energy_above_hull_meV_per_atom": 89, "magnetic_order": "none"}, "notes_on_the_results": {"notes": ["The bands are r²SCAN's, corrected by a fit to HSE06's own levels at 48 k-points. Near the edges the fit misses a point that is left out of it by about 1 meV, on average.", "The bands have a gap of 3.63 eV, against a gap of 3.05 eV in r²SCAN with spin–orbit coupling.", "Within 0.3 eV of their top, the valence bands have maxima at Γ (one valley).", "The remaining notes are on the crystal's structure and ground state.", "Another structure of this formula, a measured one (COD 2003071) in space group Pbam, lies 63 meV per atom below the crystal."]}, "run_times": {"this_property": ["r²SCAN single point, 2 runs (10 atoms): 7 s (4×4×4 k-mesh) and 10 s (245 k-points) on 4 vCPUs (AMD EPYC).", "r²SCAN single point with band energies, 3 runs (10 atoms, 4×4×4 k-mesh): from 10 s (bands at 62 k-points) to 15 s (bands at 69 k-points) on 4 vCPUs (AMD EPYC), summing to 36 s.", "r²SCAN+SOC single point with band energies, 8 runs (10 atoms, 4×4×4 k-mesh): from 4 s (bands at 5 k-points) to 21 s (bands at 43 k-points) on 16 vCPUs, summing to 79 s.", "Gaussian-process model of a hybrid's correction to the bands, 3 runs: 1 to 2 s each on 4 vCPUs (Intel Xeon), summing to 4 s.", "HSE06+SOC single point with band energies, 2 runs (10 atoms, 25 k-points, light settings): 60 s (bands at 19 k-points) and 2.9 min (bands at 24 k-points) on 16 vCPUs.", "BoltzTraP2, band interpolation and Boltzmann transport (10 atoms, 4 bands, 417 irreducible k-points): 4 s on 4 vCPUs (Intel Xeon).", "BoltzTraP2, band interpolation and search for valleys (10 atoms, 4 bands, 417 irreducible k-points): 3 s on 4 vCPUs (Intel Xeon).", "Together these used 87 vCPU-minutes."]}}